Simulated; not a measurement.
{"property": "XPS core-level shifts at a defect", "host": "silicon", "formula": "Si", "space_group": "Fd-3m", "defect": "an interstitial Os", "symbol": "Os_i(+2)", "charge": 2, "method": "Every value is calculated by DFT, and not measured, in the plane-wave PAW program VASP 6.6.1. The cell has 216 sites, on a lattice from r²SCAN in our DFT code, with one mean-value k-point, a cutoff of 320 eV and the PAW files Os_pv and Si_GW. The start is the lowest state of this charge in an earlier search of many sites, shapes and spins, in r²SCAN and HSE06. Its relaxation is in the meta-GGA r²SCAN, as a closed shell. That state's bonds, charges and core levels are used to choose at most three atoms, within 5.5 Å of the defect. On that structure, r²SCAN, the screened hybrid HSE06 and the GGA PBEsol give each one's binding energy as the difference of two total energies (ΔSCF), without and with a whole core hole. Its electron leaves the cell, the valence electrons relax, and the atoms and the other core electrons are held. The hole has no spin, and there is no spin–orbit coupling. Such an energy holds a constant of the PAW file, so only its shift is given, from a reference in the same supercell. Our own code aligns each cell with the perfect one by its far atoms' core levels, and takes out the potential of a charged defect's images, as Kumagai and Oba's point charges (Phys. Rev. B 89, 195205) in the crystal's calculated static permittivity. The warm-ups start from neutral atoms' density, which in a charged cell draws a harmless warning from VASP's mixer (BRMIX).", "definitions": "A positive shift is to a higher binding energy. It's that between two peaks of one sample, with one Fermi level, in the limit of few defects. A defect that moves the Fermi level also moves all the peaks together, which isn't counted. A charged defect's own potential is counted, with no screening by free carriers or by a nearby defect of the other sign. The initial-state part is from the Kohn–Sham core level in the ground state, and the screening part is the rest, which is negative where the electrons screen the hole better than at the reference. The final state is the one that an SCF with a closed shell reached, and there are no satellites, widths or intensities. Few atoms lie beside a dilute defect, so a shift doesn't show that its peak could be seen. A small v is a vacancy.", "lab_check": "This method missed its lab check, whose mark was a mean miss of 25%. On 36 shifts of a host's atom with one or two known bonds changed, r²SCAN's mean miss was 0.63 eV, or 56% of the measured shifts' mean size (59% in HSE06 and 52% in PBEsol). Of the 34 that were measured at 0.3 eV or more, it gave 33 the right sign and 1 almost no shift, but it gave the smaller shift of Si–H in silicon the wrong sign. All are lines of O, C, Si, Ge or As, so no metal's line was checked, and none was measured at a lone defect in a bulk crystal. They are of the same bond at a surface, at an interface or in a film, where its strain, screening and charge differ. Our shift was too large in 13 of the 14 where our defect was charged (mostly O–H), and too small in 15 of the 22 where it was neutral. On 6 shifts between two forms of a guest, mostly in heavily doped or implanted samples, r²SCAN's mean miss was 2.55 eV (89%), with every sign right. Most of that miss is from two shifts in SiO₂ between forms of opposite charge, which it made about 2.5 times too large.", "known_error": "In our tests in r²SCAN, a cell about twice as large moved 35 shifts at 16 charged defects by a mean 0.02 eV (1.5% of their mean size) and at most 0.08, and 12 shifts at 6 neutral ones by a mean 0.04 eV (6%) and at most 0.15, at a deep defect in silicon. A cutoff of 600 eV with harder PAW files for the light elements moved 20 shifts by a mean 0.01 eV (0.7%). Like atoms' core levels in the perfect cells differ by up to 0.04 eV, and mostly by under 0.01, so a shift of under 0.1 eV means little. Searching 47 defects again, with three times the random moves, found a state that was over 0.1 eV lower at 5 of their 154 stable charges (3%), all in oxides.", "notes": ["With one k-point, atoms that should be alike beside a deep defect in silicon can differ in their places and shifts, and the most shifted of them is the one given. ", "Os's PAW file holds its 5s shell frozen. It wasn't tested, but in our tests on gas molecules such files made Hf's, Ta's and Pt's 4f shifts 20, 16 and 3% larger than all-electron ΔSCF's in PySCF.", "In our tests on a few gas molecules, the frozen core of this PAW file for Si made Si 2p shifts about 10% larger than all-electron ΔSCF's in PySCF with bonds to F or Cl, and about 20% with bonds to O."], "lines": [{"line": "Os 4f", "atom": "Os1", "which": "the defect's own Os", "neighbours_in_r²SCAN": "10 Si at 2.44 to 2.73 Å", "against": "the line of Os_Si(0) in the same crystal", "no_value": {"r²SCAN": "With the core hole, the far atoms feel about half of the usual charge or less, by a rough test of ours. So unless a filled defect level is only polarised, the valence band may have given the defect much of an electron, leaving a hole spread over the cell, whose energy this cell can't give."}}, {"line": "Si 2p", "atom": "Si2", "which": "the Si whose bonds the defect changes most, or one of several such, which is on or near a site of its own, 2.4 Å from the nearest part of the defect", "neighbours_in_r²SCAN": "4 Si at 2.34 to 2.40 Å and 1 Os at 2.44 Å", "against": "the line of Si in the perfect crystal", "no_value": {"r²SCAN": "With the core hole, the far atoms feel about half of the usual charge or less, by a rough test of ours. So unless a filled defect level is only polarised, the valence band may have given the defect much of an electron, leaving a hole spread over the cell, whose energy this cell can't give."}}], "structure_in_r²SCAN": {"shape": "One Os lies between the sites, with 10 Si at 2.44 to 2.73 Å.", "largest_force_eV_per_Å": 0.02, "triplet_above_the_closed_shell_at_this_structure_and_k_point_eV": 0.25, "nearest_and_most_shifted_atoms": {"columns": "atom, x, y and z (Å from the defect's middle), and initial-state shift (eV; Os 4f and Si 2p) from its own site in the perfect crystal, or for one of the defect's own atoms from its reference", "rows": ["Os1 0.000 0.000 0.000 +1.79", "Si2 1.408 1.413 -1.409 +1.24", "Si3 1.409 -1.424 1.427 +1.19", "Si4 -1.427 -1.424 -1.409 +1.19", "Si5 -1.429 1.413 1.429 +1.18", "Si6 2.717 -0.011 0.012 +0.86", "Si7 -0.012 -0.011 -2.718 +0.86", "Si8 -0.014 2.720 0.014 +0.86", "Si9 -0.008 -2.732 0.008 +0.85", "Si10 -0.012 -0.004 2.734 +0.85", "Si11 -2.734 -0.005 0.012 +0.85", "Si12 4.064 -1.381 -1.370 +0.56", "Si13 4.063 1.372 1.383 +0.56", "Si14 1.370 -1.381 -4.065 +0.56", "Si15 -1.383 1.372 -4.064 +0.56", "Si16 -1.384 4.067 -1.369 +0.56"]}, "references": {"Os_Si(0)": "One Os lies on a 4-fold site of Si, with 4 Si at 2.32 Å."}, "primitive_cell_Å": ["0.0000 2.7221 -2.7221", "-2.7221 -2.7221 0.0000", "0.0000 2.7221 2.7221"], "supercell_matrix": [[-3, -6, -3], [-3, 0, 3], [-3, 0, -3]], "nearest_image_Å": 16.3}, "run_times": ["r²SCAN relaxation in VASP, with core levels and a triplet's single point, 2 runs (216 to 217 atoms): 459 to 697 s each on 16 vCPUs (AMD EPYC, Intel Xeon).", "r²SCAN relaxation of the perfect cell in VASP, with core levels and Bader charges (216 atoms): 466 s on 16 vCPUs (AMD EPYC).", "r²SCAN single point in VASP, and its Bader charges in critic2 (216 atoms): 447 s on 16 vCPUs (Intel Xeon).", "r²SCAN single points without a core hole and with each, in VASP, from a semilocal warm-up, 3 runs (216 to 217 atoms): 488 to 873 s each on 16 vCPUs (AMD EPYC, Intel Xeon)."]}